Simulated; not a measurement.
{"formula": "ZnGeAs2", "space_group": "I-42d", "property": "the elastic constants, and the bulk, shear and Young's moduli, in a hybrid", "method": {"name": "small strains in a hybrid, starting from the crystal as relaxed in r²SCANh", "program": "dft", "run_in": "r²SCANh", "as_run": ["The DFT code strained the relaxed crystal in r²SCANh. Its stresses are corrected for a coarse k-mesh by runs of r²SCAN."], "in_general": "The crystal is strained slightly along each independent direction, in the hybrid that relaxed it and its own magnetic order. Each cell's atoms are relaxed on a coarse k-mesh, and r²SCAN's change of stress on a fine one corrects for that, except in a magnetic or correlated insulator, or where a strain nearly closes r²SCAN's gap. The moduli are Hill's means at 0 K. The DFT code relaxes the crystal and each strained cell's atoms, and gives the stresses. Our own scripts combine them and fit the constants."}, "notes": ["The DFT code strained the relaxed crystal in r²SCANh. Its stresses are corrected for a coarse k-mesh by runs of r²SCAN."], "structure": {"cell": {"a": 5.664, "c": 11.174}, "sites": [["Zn", "4a", 0, 0, 0], ["Ge", "4b", 0, 0, 0.5], ["As", "8d", 0.2523, 0.25, 0.125]], "relaxed_in": "r²SCANh", "starting_structure": "a measured one from the Crystallography Open Database"}, "values": {"bulk_modulus_in_GPa": 72, "shear_modulus_in_GPa": 45, "Young's_modulus_in_GPa": 113}, "notes_on_the_results": {"notes": ["Elastic constants in GPa (atoms relaxed under strains of about 1%, x along a and y in the plane of a and b): C₁₁ = 114, C₁₂ = 50.4, C₁₃ = 51.7, C₃₃ = 113, C₄₄ = 58.9, C₆₆ = 57.6.", "A polycrystal, by Hill's mean: bulk modulus 72.1 GPa, shear modulus 45.5 GPa, Young's modulus 113 GPa, Poisson's ratio 0.24.", "Held at the hybrid's lattice and not its own, and with its atoms relaxed, r²SCAN gives a bulk modulus of 71.5 GPa and a shear modulus of 44.2 GPa."]}, "run_times": {"this_calculation": ["r²SCAN relaxation in a fixed cell for the elastic constants, 5 runs (8 atoms, 288 k-points): from 18 s (3 steps) to 84 s (5 steps) on 16 vCPUs (AMD EPYC), summing to 3.6 min.", "r²SCANh relaxation in a fixed cell for the elastic constants, 4 runs (8 atoms, 75 k-points, 2 steps): 84 s to 2.6 min each on 16 vCPUs, summing to 8.4 min.", "r²SCAN single point for the elastic constants, 8 runs (8 atoms): from 8 s (75 k-points) to 26 s (288 k-points) on 4 vCPUs (AMD EPYC), summing to 2.0 min.", "Together these used 3.3 vCPU-hours."]}}